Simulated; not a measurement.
{"formula": "BaNb2V2O11", "space_group": "R-3m", "property": "surface energy and band edges", "of": {"face": "(0 0 0 1)", "termination": "half a plane of Ba, with O at 0.19 Å beneath it as cut"}, "method": {"name": "r²SCAN on a slab, with HSE06 for the band edges that are marked so", "program": "dft", "known_error": "In our tests on ten faces, ionisation energies were on average 0.4 eV off in HSE06 and 0.8 in r²SCAN, and up to 1.1 and 1.7 too low (MgO), and seven faces' affinities 0.3 and 0.4 eV off on average, and up to 0.9 and 1.2; the surface energy is untested."}, "notes": ["The cut leaves half of one plane on each side, and a face that ends in a whole plane can have very different values.", "The cut breaks 22.4 Ba–O (2.82 to 3.21 Å) bonds per nm², for the two new faces together.", "The slab is bare and stoichiometric. A learned potential (PET-OMat) chose its cut and starting positions, from which r²SCAN relaxed it, with its middle held. A reconstruction may have been missed.", "The remaining notes are on the crystal's structure and ground state.", "In our tests on thirteen oxides of pentavalent V, the gap in r²SCAN was from 13% narrower than the measured one to 30% wider, and more often wider."], "structure": {"cell": {"a": 5.556, "c": 28.258}, "sites": [["Ba", "3a", 0, 0, 0], ["Nb", "6c", 0, 0, 0.1306], ["V", "6c", 0, 0, 0.3982], ["O", "6c", 0, 0, 0.3402], ["O", "9d", 0.5, 0, 0.5], ["O", "18h", 0.1616, 0.8384, 0.0831]], "relaxed_in": "r²SCAN", "starting_structure": "a calculated one from the Materials Project", "slab": {"atoms": 96, "thickness_A": 28.3, "surface_cell": {"a": 5.56, "b": 9.62, "gamma": 90.0}}}, "values": {"surface_energy_J_per_m2": 0.54, "ionisation_energy_eV": 5.62, "electron_affinity_eV": 3.0, "ionisation_energy_hse06_eV": 6.3, "electron_affinity_hse06_eV": 2.72, "gap_at_face_eV": 2.62, "tensile_surface_stress_averaged_over_directions_N_per_m": 0.1, "outer_atoms_move_out_from_slab_middle_A": {"Ba": -0.31}}, "ground_state": {"method": "r²SCAN", "program": "dft", "energy_above_hull_meV_per_atom": 0, "magnetic_order": "none"}, "run_times": {"this_property": ["The learned potential PET-OMat, first guess at the structure, which DFT may not use (16 atoms): 7 s on 4 vCPUs (Intel Xeon).", "The learned potential PET-OMat, screening and relaxations of candidate slabs, 4 runs (at most 128 atoms): from 3.2 min (1 face) to 17 min (13 faces) on 16 vCPUs, summing to 37 min.", "r²SCAN relaxation in a fixed cell, 4 runs (6 k-points, cell with vacuum): from 30 s (64 atoms, 10 steps) to 2.1 min (80 atoms, 14 steps) on 16 vCPUs (AMD EPYC), summing to 4.7 min.", "r²SCAN single point, 4 runs: from 18 s (16 atoms, 64 k-points) to 68 s (64 atoms, 12 k-points, cell with vacuum) on 4 vCPUs, summing to 2.2 min.", "r²SCAN single point, 8 runs: from 18 s (48 atoms, 6 k-points, cell with vacuum) to 7.1 min (96 atoms, 40 k-points, cell with vacuum) on 16 vCPUs, summing to 13 min.", "r²SCAN single point with band energies, 2 runs (12 k-points, bands at 18 k-points, cell with vacuum): 96 s (96 atoms) and 1.7 min (80 atoms) on 16 vCPUs (AMD EPYC).", "r²SCAN single point with band energies (16 atoms, 32 k-points, bands at 1 k-point): 6 s on 4 vCPUs (AMD EPYC).", "HSE06 single point (16 atoms, 32 k-points): 32 s on 16 vCPUs (Intel Xeon).", "HSE06 single point (64 atoms, 6 k-points, cell with vacuum): 25 min on 16 vCPUs (AMD EPYC).", "HSE06 single point (48 atoms, 6 k-points, cell with vacuum): 61 s on 16 vCPUs (AMD EPYC).", "r²SCAN single point, 3 runs: from 73 s (16 atoms, 810 k-points) to 7.4 min (128 atoms, 30 k-points, cell with vacuum) on 16 vCPUs (AMD EPYC), summing to 12 min.", "r²SCAN single point (16 atoms, 80 k-points): 19 s on 4 vCPUs (AMD EPYC).", "Together these used 26 vCPU-hours.", "These runs were for 4 cuts of its faces together."]}}